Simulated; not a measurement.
{"formula": "Sr4Cu3Ag", "space_group": "Pmm2", "property": "orbital make-up of the electronic states", "method": {"name": "r²SCAN, with Löwdin's projections of the states", "program": "our DFT code", "known_error": "In our tests on 61 crystals, our DFT code and VASP agreed within 0.05 eV on a centre and 1 point on a share nine times in ten, but another choice of orbitals often changes a share by 10 to 60% of itself, and typically moves a centre by 0.1 eV, or by 0.3 for an early metal's d and 0.7 for a metal's p."}, "notes": ["Our DFT code projects the states on free atoms' orbitals, made orthogonal by Löwdin's method, and our own script averages over energy, so counts and shares are approximate.", "A shell's centre is the mean energy of the middle 80% of its filled states, over all its element's atoms, and its marks are the means around their 10% and 90% points. Its count includes its share of the bonds, so a formally empty shell has one too.", "Energies are from the Fermi level, and states are counted down to −12 eV. A shell may have gaps between its marks, so its centre is a mean and needn't be a level. Weight in a distant band can pull a mark far out, and the centre too.", "Densities of states are of both spins, and are converged to about 5%, except beside narrow peaks and in dips. Those at the Fermi level are averaged over about 0.1 eV, so beside a steep edge they take in its tail.", "The rest of the states lies in shells that aren't named, such as most elements' outer s, or in no orbital, as between the atoms. Most metals' empty p shells aren't projected on, so their neighbours' counts and shares take in part of that weight.", "The empty d shell of Sr is projected on for the shares, and not for the counts.", "The d shell of Sr is wide enough to take in part of the neighbours' states, so its weight at the Fermi level can be too high."], "structure": {"cell": {"a": 4.479, "b": 4.48, "c": 11.609}, "sites": [["Sr", "1a", 0, 0, 0], ["Sr", "1b", 0, 0.5, 0.4982], ["Sr", "1c", 0.5, 0, 0.7145], ["Sr", "1d", 0.5, 0.5, 0.2238], ["Cu", "1a", 0, 0, 0.3116], ["Cu", "1b", 0, 0.5, 0.7957], ["Cu", "1c", 0.5, 0, 0.4099], ["Ag", "1d", 0.5, 0.5, 0.919]], "relaxed_in": "r²SCAN", "starting_structure": "a calculated one from the Alexandria database"}, "values": {"filled_shells": {"Cu 3d": {"electrons_per_atom": 9.9, "centre_eV": -2.84, "lower_mark_eV": -3.4, "upper_mark_eV": -2.4}, "Ag 4d": {"electrons_per_atom": 9.9, "centre_eV": -5.22, "lower_mark_eV": -5.5, "upper_mark_eV": -4.8}}, "states_at_the_fermi_level_per_eV_per_atom": 0.58, "mean_states_per_eV_per_atom_in_ranges_from_the_fermi_level": {"−1.5 to 0 eV": 0.37, "−0.3 to 0 eV": 0.48, "0 to 0.3 eV": 0.59, "0 to 1.5 eV": 0.95}, "shares_at_the_fermi_level_percent": {"Sr 4d": 58, "Cu 3d": 4, "Ag 4d": 1, "the rest": 37}, "states_at_the_fermi_level_per_eV_per_atom_of_its_element": {"Sr 4d": 0.68, "Cu 3d": 0.058, "Ag 4d": 0.034}}, "ground_state": {"method": "r²SCAN", "program": "our DFT code", "energy_above_hull_meV_per_atom": 42, "magnetic_order": "none"}, "notes_on_the_results": {"notes": ["Within 1.5 eV of the Fermi level the density of states, per eV and atom and averaged over about 0.1 eV, is highest (1.42) at +1.30 eV. Within 1.5 eV of the Fermi level it is lowest (0.16) at −1.20 eV."]}, "run_times": {"this_property": ["Our DFT code, r²SCAN single point with density of states, 2 runs (8 atoms, 192 k-points, 1,350-point k-mesh for the density of states): 48 to 88 s each on 16 vCPUs.", "Of these, the runs added for the analysis of the shells (methods run: r²SCAN) used 13 vCPU-minutes.", "Of these, the runs added for the analysis of the Fermi level (methods run: r²SCAN) used 23 vCPU-minutes.", "A calculation may also rest on runs that weren't added for it."]}}